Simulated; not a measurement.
{"title": "On NiCl₂(10-14) with one added NiCl₂ unit, one Ni atom takes 2 PMe₃", "sort": "ligand addition", "process": "A model of a step in thermal atomic layer etching. Materials and reagents are varied systematically, so this pair needn't be a known or workable etch.", "surface": "NiCl₂(10-14) with one added NiCl₂ unit. The reacting atom is the added Ni. As prepared it has 4 Cl as neighbours, of which 1 Cl is terminal. But the starting surface here is a rebuilt form that a search found, 0.07 eV below the prepared one in r²SCAN+rVV10, in which the Ni atom has moved 2.9 Å and has 4 Cl as neighbours.", "notation": "Each energy is that of its equation's right side less the left, so it's negative where energy is released. What isn't in square brackets is a gas. PMe₃ is trimethylphosphine.", "series": [{"series": "On chlorides, heavier halides and chlorinated surfaces, a metal atom takes 2 PMe₃", "what_changes": "the surface", "here": "NiCl₂(10-14) with one added NiCl₂ unit"}, {"series": "On NiCl₂(10-14) with one added NiCl₂ unit, one Ni atom takes 2 of a neutral base", "what_changes": "the ligand", "here": "PMe₃"}, {"series": "On NiCl₂(10-14) with one added NiCl₂ unit, one Ni atom takes one PMe₃ after another", "what_changes": "their number", "here": 2}], "method": {"slab": "The slab was cut from the crystal, at r²SCAN+rVV10's lattice, as a stoichiometric and nonpolar one whose ending the learned potential PET-MAD chose. Both its sides were relaxed in r²SCAN+rVV10 before its lowest atoms were held. One formula unit was then put on top, in the lowest place that the potential found, as a model of a rough surface. Its ions start in high spin, all parallel. The searches for lower electronic states keep that order, and no Hubbard U is used. For this record DFT relaxed all but the 18 held atoms of the slab's 75 (Ni₂₅Cl₅₀), in a periodic cell of 12.48 by 12.48 Å at 112° (1.44 nm²) that is 30 Å high.", "dft": "Plane-wave PAW DFT in our DFT code, with a cutoff of 570 eV (around which the plane waves fade out), the Γ point alone, Gaussian smearing of 0.02 eV and a dipole correction. Each gas is one molecule in a box, at the same cutoff. Structures were converged on r²SCAN+rVV10's own forces, to 0.03 eV/Å unless a doubt says otherwise, by our optimiser, in which a learned potential only chooses the next point. Each energy is then a single point with a search for lower electronic states, magnetic ones included. The values in HSE06-D3(BJ), rev-vdW-DF2, RPBE and ωB97M-V are such single points on r²SCAN+rVV10's structures, and not those methods' own minima or saddles. RPBE has no dispersion term, so can put a state that dispersion binds, as it does a large adsorbed molecule, far too high.", "search": "Each changed surface was searched with the potential PET-MAD-S 1.6, learned from r²SCAN without spin, with D3(BJ) added, in 384 to 576 relaxations from random starts, short hot dynamics, ligands placed anew and hops of anions. That potential was shown Mg in place of Ni, and Zn for the reacting atom, and in a second search Ni itself there, for low spin. The lowest forms were then annealed and ranked again by a second learned potential, for further starts. Only forms in which every ligand is whole and bonded to the reacting atom, and no other metal atom has moved by over 1.6 Å, were counted. Those counts include a deeper search, from new starts and with more moves of anions, for the surface with 2 PMe₃ on its Ni atom and the surface without its Ni atom and 2 Cl. The vacancy was also searched without the limit on moves, which gained 0.1 eV at most. More starts were then made from these states' forms and their relatives' (with other ligands, or more or fewer, on this slab or a like one), and most were first relaxed and ranked with a second learned potential. Such a start led DFT to the given form of [the starting surface]. This record's counts and times leave out that ranking, and the starts that weren't kept. Molecules' shapes and spins were searched with the learned potential OrbMol-v2. DFT relaxed the lowest one or few of each, and its own lowest is given. A lower form may exist.", "crystal": "The bulk crystal is NiCl₂ in the space group R-3m, relaxed in r²SCAN+rVV10, with a 7×7×7 mesh of k-points. It starts as a ferromagnet, and its largest moment in μB ends at 1.7 in HSE06-D3(BJ), 1.5 in RPBE, 1.4 in rev-vdW-DF2, 1.6 in r²SCAN+rVV10 and 1.7 in ωB97M-V."}, "known_errors": ["This sort of step hasn't been checked against measurements on surfaces.", "A search with twice the effort and another seed led DFT to a form of one of the changed surfaces over 0.1 eV lower in 11 of 46 repeated cases (by up to 1.33 eV). Those repeats were made without any deeper search. On halides, slabs with 1.5 to 2.1 times the atoms changed 12 cases' energies by 0.076 eV on average (2.1% of their mean size), and by at most 0.22. VASP, on the same structures and where it found the same total moments, changed 26 cases' energies by 0.035 eV on average (1.3% of their mean size), and by at most 0.18. A finer k-mesh changed 24 cases' energies by 0.007 eV on average (0.2% of their mean size), and by at most 0.08.", "With two or more ligands on the atom, one search alone can miss a far lower form. ", "Molecules and crystals passed our check of the changes between like cases, against measured or tabulated enthalpies, which include the vibrations that these energies lack. r²SCAN+rVV10's mean errors, with their shares of the enthalpies' mean size, were 0.17 eV (5%) for 19 sublimations of halides, 0.10 eV (9%) for 13 gaseous dimers and adducts, 0.31 eV (33%) for 9 gas reactions that each exchange two to four F for Cl (half of it from InF₃ alone) and 0.33 eV (35%) for 4 reactions that form gaseous acetylacetonates. In the first two groups its values mostly lie above the enthalpies. On r²SCAN+rVV10's structures the four shares were 4, 8, 50 and 52% in HSE06-D3(BJ); 11, 10, 39 and 46% in rev-vdW-DF2; 43, 42, 41 and 53% in RPBE; 4, 5, 35 and 24% in ωB97M-V.", "Energies are electronic ones, extrapolated to no smearing, with no zero-point, thermal or entropy terms and no spin–orbit coupling. They hold for this slab and coverage, and the slab's size wasn't varied for this case.", "These are differences between minima. No barrier was calculated, nor any decomposition of the ligands, and each gas is the one written molecule, though some would condense or form larger ones."], "values": [{"quantity": "energy to take up the last ligand", "definition": "[the surface with 1 PMe₃ on its Ni atom] + PMe₃ → [the surface with 2 PMe₃ on its Ni atom]", "eV": {"r²SCAN+rVV10": -1.39, "HSE06-D3(BJ)": -1.16, "rev-vdW-DF2": -1.86, "RPBE": -0.49}, "agreement": "The 3 methods with dispersion agree on the sign, and span 0.70 eV, or 50% of r²SCAN+rVV10's value. RPBE, without dispersion, has the same sign as r²SCAN+rVV10."}, {"quantity": "energy for the atom to leave with its ligands", "definition": "[the surface with 2 PMe₃ on its Ni atom] → [the surface without its Ni atom and 2 Cl] + NiCl₂(PMe₃)₂", "eV": {"r²SCAN+rVV10": 1.81, "HSE06-D3(BJ)": 1.8, "rev-vdW-DF2": 1.62, "RPBE": -0.43}, "agreement": "The 3 methods with dispersion agree on the sign, and span 0.19 eV, or 10% of r²SCAN+rVV10's value. RPBE, without dispersion, has the opposite sign to r²SCAN+rVV10."}, {"quantity": "energy for the atom to leave as its plain halide", "definition": "[the starting surface] → [the surface without its Ni atom and 2 Cl] + NiCl₂", "eV": {"r²SCAN+rVV10": 1.54, "HSE06-D3(BJ)": 1.44, "rev-vdW-DF2": 1.03, "ωB97M-V": 1.49}}, {"quantity": "energy of the whole removal from this site", "definition": "[the starting surface] + 2 PMe₃ → [the surface without its Ni atom and 2 Cl] + NiCl₂(PMe₃)₂", "eV": {"r²SCAN+rVV10": -1.84, "HSE06-D3(BJ)": -1.58, "rev-vdW-DF2": -2.44, "RPBE": -2.29, "ωB97M-V": -1.41}, "agreement": "The 4 methods with dispersion agree on the sign, and span 1.03 eV, or 56% of r²SCAN+rVV10's value. RPBE, without dispersion, has the same sign as r²SCAN+rVV10."}, {"quantity": "energy of the whole removal from the bulk crystal", "definition": "[one Ni atom's share of the bulk crystal] + 2 PMe₃ → NiCl₂(PMe₃)₂", "eV": {"r²SCAN+rVV10": -0.77, "HSE06-D3(BJ)": -0.46, "rev-vdW-DF2": -1.44, "RPBE": -1.53, "ωB97M-V": -0.29}, "agreement": "The 4 methods with dispersion agree on the sign, and span 1.15 eV, or 149% of r²SCAN+rVV10's value. RPBE, without dispersion, has the same sign as r²SCAN+rVV10."}], "notes": ["For the surface with 1 PMe₃ on its Ni atom, a form whose total moment is 2 μB smaller lies only 0.22 eV higher in r²SCAN+rVV10. The other methods didn't calculate it.", "With 2 PMe₃, a form with a ligand on a neighbouring atom may lie lower.", "For the surface with 2 PMe₃ on its Ni atom, a form whose total moment is 2 μB larger lies only 0.07 eV higher in r²SCAN+rVV10. The other methods didn't calculate it.", "With 2 PMe₃, the Ni atom has moved 3.6 Å from its place in the rebuilt surface.", "For NiCl₂(PMe₃)₂, a form whose total moment is 2 μB larger lies only 0.18 eV higher in r²SCAN+rVV10. The other methods didn't calculate it.", "In rev-vdW-DF2 a slab has next to no gap where r²SCAN+rVV10 gives it one, so those values are less sure.", "HSE06-D3(BJ)'s values are less sure, since the program warned of the surface with 1 PMe₃ on its Ni atom (dispersion reference change).", "RPBE's values are less sure, since the program warned of the starting surface (lower energy magnetic state)."], "states": {"about": "All of these are r²SCAN+rVV10's, unless a key names another method. An atom's number is its place in the cell, and a bonded neighbour is any atom within about 1.3 times the sum of the covalent radii. Atoms' moments are Hirshfeld's. A slab's gap and edges are those of the whole thin slab at its k-points, surface states and underside included, so they aren't the material's own. Where a molecule has no bound empty level, its LUMO is a state of its box. The dipole is the whole cell's, and is positive where its positive end is on top. Numbers differ from state to state. Positions are those of the reacting atom, its ligands and their bonded neighbours, or of the atoms around a vacancy, with the vacuum along +z.", "each": [{"state": "the starting surface", "formula": "Ni₂₅Cl₅₀", "other_starts_relaxed_by_dft_lie_higher_by_eV": [0.07], "bonded_neighbours_Å": {"Ni73": "Cl74 2.17, Cl75 2.17, Cl66 2.31, Cl57 2.39"}, "bonds_that_tie_it_to_the_surface_Å": {"Ni73": [2.17, 2.17, 2.31, 2.39]}, "bader_charges_e": {"Ni73": 1.08}, "moments_muB": {"cell": 50.0, "Ni73": 1.66, "sizes on the other Ni": "1.59 to 1.62"}, "gap_eV": {"r²SCAN+rVV10": 1.29, "HSE06-D3(BJ)": 3.14}, "band_edges_from_the_vacuum_eV": {"r²SCAN+rVV10": {"highest_filled": -6.88, "lowest_empty": -5.59}, "HSE06-D3(BJ)": {"highest_filled": -7.68, "lowest_empty": -4.53}}, "dipole_e_Å": -0.1, "positions_Å": "Cl57 4.58 16.04 13.82; Cl66 2.78 13.38 14.08; Ni73 3.72 14.78 15.66; Cl74 5.49 13.60 16.13; Cl75 1.97 15.98 16.12"}, {"state": "the surface with 1 PMe₃ on its Ni atom", "formula": "Ni₂₅PC₃H₉Cl₅₀", "other_starts_relaxed_by_dft_lie_higher_by_eV": [0.0, 0.0, 0.22, 0.22, 0.67], "bonded_neighbours_Å": {"Ni73": "Cl75 2.21, Cl74 2.21, Cl66 2.32, P76 2.22"}, "bonds_that_tie_it_to_the_surface_Å": {"Ni73": [2.21, 2.21, 2.32]}, "ligands'_bonds_to_metal_atoms_Å": ["PMe₃: P76–Ni73 2.22"], "rise_from_its_starting_place_Å": 0.42, "bader_charges_e": {"Ni73": 0.91, "P76": 1.85, "sum over the ligands": 0.37}, "moments_muB": {"cell": 50.0, "Ni73": 1.55, "sizes on the other Ni": "1.59 to 1.62"}, "gap_eV": {"r²SCAN+rVV10": 1.64, "HSE06-D3(BJ)": 3.46}, "dipole_e_Å": 0.82}, {"state": "the surface with 2 PMe₃ on its Ni atom", "formula": "Ni₂₅P₂C₆H₁₈Cl₅₀", "other_starts_relaxed_by_dft_lie_higher_by_eV": [0.0, 0.0, 0.0, 0.07, 0.08, 0.24], "bonded_neighbours_Å": {"Ni73": "Cl75 2.14, Cl74 2.14, P89 2.22, P76 2.23"}, "bonds_that_tie_it_to_the_surface_Å": {"Ni73": [2.14, 2.14]}, "ligands'_bonds_to_metal_atoms_Å": ["PMe₃: P76–Ni73 2.23", "PMe₃: P89–Ni73 2.22"], "rise_from_its_starting_place_Å": 0.8, "bader_charges_e": {"Ni73": 0.57, "P76": 1.86, "P89": 1.87, "sum over the ligands": 0.73}, "moments_muB": {"cell": 48.0, "Ni73": 0.03, "sizes on the other Ni": "1.59 to 1.62"}, "gap_eV": {"r²SCAN+rVV10": 1.03, "HSE06-D3(BJ)": 3.1}, "band_edges_from_the_vacuum_eV": {"r²SCAN+rVV10": {"highest_filled": -4.74, "lowest_empty": -3.71}, "HSE06-D3(BJ)": {"highest_filled": -5.77, "lowest_empty": -2.67}}, "dipole_e_Å": 1.18, "positions_Å": "Ni73 6.50 12.71 16.46; Cl74 4.74 13.89 16.15; Cl75 8.25 11.52 16.16; P76 5.28 10.89 16.90; C77 5.88 9.25 16.42; C78 5.24 10.80 18.73; C79 3.52 10.86 16.46; H80 5.24 8.49 16.87; H81 6.91 9.11 16.76; H82 5.86 9.15 15.34; H83 4.81 11.72 19.13; H84 4.65 9.95 19.06; H85 6.26 10.71 19.11; H86 3.01 11.73 16.85; H87 3.07 9.95 16.86; H88 3.42 10.87 15.37; P89 7.72 14.51 16.85; C90 9.47 14.55 16.36; C91 7.09 16.15 16.39; C92 7.81 14.61 18.68; H93 9.55 14.52 15.28; H94 9.99 13.68 16.77; H95 9.93 15.47 16.72; H96 7.78 16.92 16.73; H97 6.11 16.31 16.83; H98 6.99 16.22 15.31; H99 6.80 14.69 19.08; H100 8.39 15.47 18.99; H101 8.27 13.70 19.06"}, {"state": "PMe₃", "formula": "PC₃H₉", "bader_charges_e": {"P1": 1.6}}, {"state": "the surface without its Ni atom and 2 Cl", "formula": "Ni₂₄Cl₄₈", "other_starts_relaxed_by_dft_lie_higher_by_eV": [0.0], "bonded_neighbours_Å": {"Cl57": "Ni16 2.41, Ni22 2.41, Ni23 2.41", "Cl65": "Ni22 2.30, Ni23 2.30", "Ni22": "Cl64 2.30, Cl65 2.30, Cl46 2.32, Cl55 2.41, Cl57 2.41", "Ni23": "Cl60 2.30, Cl65 2.30, Cl48 2.32, Cl72 2.41, Cl57 2.41", "Cl72": "Ni19 2.41, Ni23 2.41, Ni24 2.41", "Ni24": "Cl60 2.30, Cl61 2.30, Cl58 2.32, Cl72 2.41, Cl59 2.41", "Ni19": "Cl53 2.38, Cl50 2.39, Cl51 2.39, Cl58 2.39, Cl48 2.39, Cl72 2.41"}, "moments_muB": {"cell": 48.0, "sizes on the other Ni": "1.59 to 1.62"}, "gap_eV": {"r²SCAN+rVV10": 1.77, "HSE06-D3(BJ)": 3.66}, "dipole_e_Å": -0.01, "positions_Å": "Ni19 12.09 2.51 11.15; Ni22 6.80 3.92 13.48; Ni23 9.66 1.99 13.48; Ni24 12.52 0.06 13.48; Cl57 9.17 4.35 13.55; Cl65 7.41 1.73 13.86; Cl72 12.03 2.42 13.55"}, {"state": "NiCl₂(PMe₃)₂", "formula": "NiP₂C₆H₁₈Cl₂", "other_starts_relaxed_by_dft_lie_higher_by_eV": [0.18], "bonded_neighbours_Å": {"Ni1": "Cl3 2.15, Cl2 2.15, P4 2.19, P17 2.19"}, "bader_charges_e": {"Ni1": 0.54, "Cl2": -0.6, "Cl3": -0.6, "P4": 1.88, "P17": 1.88}, "homo_lumo_gap_eV": {"r²SCAN+rVV10": 2.25, "HSE06-D3(BJ)": 4.33}, "positions_Å": "Ni1 10.00 9.50 10.00; Cl2 10.28 7.73 11.19; Cl3 9.71 11.27 8.81; P4 8.53 10.15 11.50; C5 7.15 8.99 11.71; C6 9.24 10.31 13.17; C7 7.69 11.74 11.26; H8 7.55 8.01 11.95; H9 6.48 9.33 12.51; H10 6.59 8.92 10.78; H11 10.00 11.08 13.16; H12 9.69 9.36 13.45; H13 8.46 10.58 13.89; H14 7.00 11.93 12.08; H15 8.43 12.54 11.21; H16 7.15 11.73 10.31; P17 11.46 8.85 8.51; C18 10.77 8.70 6.83; C19 12.30 7.26 8.75; C20 12.85 10.01 8.30; H21 10.00 7.92 6.83; H22 11.55 8.43 6.12; H23 10.31 9.65 6.55; H24 11.57 6.46 8.79; H25 13.00 7.08 7.93; H26 12.84 7.27 9.70; H27 12.44 11.00 8.06; H28 13.40 10.08 9.24; H29 13.52 9.68 7.51"}, {"state": "NiCl₂", "formula": "NiCl₂", "bonded_neighbours_Å": {"Ni1": "Cl3 2.04, Cl2 2.04"}, "bader_charges_e": {"Ni1": 0.99, "Cl3": -0.49}, "moments_muB": {"molecule": 2.0, "Ni1": 1.55, "Cl2": 0.22, "Cl3": 0.22}}]}, "run_times": ["r²SCAN+rVV10 relaxation in our DFT code, with the learned potential PET-MAD choosing the steps, 18 runs (72 to 101 atoms): 136 to 794 s each on 16 vCPUs (AMD EPYC, Intel Xeon, Intel Xeon 6975P-C).", "r²SCAN+rVV10 single point in our DFT code, with a search for lower electronic states, 18 runs (72 to 101 atoms): 109 to 458 s each on 16 vCPUs (AMD EPYC, AMD EPYC 9755, Intel Xeon).", "search for low forms with the learned potential PET-MAD and D3(BJ), 9 runs (72 to 101 atoms): 688 to 1,963 s each on 16 vCPUs (AMD EPYC, Intel Xeon).", "search for low forms with the learned potential PET-MAD and D3(BJ) (75 atoms): 799 s on 32 vCPUs (AMD EPYC).", "rev-vdW-DF2 single point in our DFT code, with a search for lower electronic states, 4 runs (72 to 101 atoms): 93 to 314 s each on 16 vCPUs (AMD EPYC, AMD EPYC 9755, Intel Xeon).", "RPBE single point in our DFT code, with a search for lower electronic states, 4 runs (72 to 101 atoms): 63 to 156 s each on 16 vCPUs (AMD EPYC, AMD EPYC 9755, Intel Xeon).", "HSE06-D3(BJ) single point in our DFT code, with a search for lower electronic states (75 atoms): 23 s on one H100.", "ωB97M-V single point in our DFT code, with a search for lower electronic states (75 atoms): 65 s on one H100.", "anneals by molecular dynamics, and relaxations with a learned potential, and not DFT, 4 runs (72 to 101 atoms): 84 to 123 s each on one shared H100.", "HSE06-D3(BJ) single point in our DFT code, with a search for lower electronic states, 3 runs (72 to 101 atoms): 20 to 35 s each on one H200.", "ωB97M-V single point in our DFT code, with a search for lower electronic states, 2 runs (72 to 88 atoms): 67 to 84 s each on one H200.", "search for a molecule's low forms with the learned potential OrbMol-v2, 3 runs (3 to 29 atoms): 17 to 193 s each on 8 vCPUs (AMD EPYC).", "r²SCAN+rVV10 relaxation of a molecule in our DFT code, with the learned potential OrbMol-v2 choosing the steps, 4 runs (3 to 29 atoms): 23 to 322 s each on 16 vCPUs (AMD EPYC).", "r²SCAN+rVV10 single point of a molecule in our DFT code, with a search for lower electronic states, 2 runs (3 to 13 atoms): 38 to 88 s each on 8 vCPUs (AMD EPYC).", "rev-vdW-DF2 single point of a molecule in our DFT code, with a search for lower electronic states, 2 runs (3 to 13 atoms): 22 to 54 s each on 8 vCPUs (AMD EPYC).", "RPBE single point of a molecule in our DFT code, with a search for lower electronic states, 2 runs (3 to 13 atoms): 13 to 25 s each on 8 vCPUs (AMD EPYC).", "HSE06-D3(BJ) single point of a molecule in our DFT code, with a search for lower electronic states (13 atoms): 32 s on 8 vCPUs (AMD EPYC).", "ωB97M-V single point of a molecule in our DFT code, with a search for lower electronic states (13 atoms): 83 s on 8 vCPUs (AMD EPYC).", "r²SCAN+rVV10 single point of a molecule in our DFT code, with a search for lower electronic states, 2 runs (29 atoms): 144 to 174 s each on 16 vCPUs (AMD EPYC).", "rev-vdW-DF2 single point of a molecule in our DFT code, with a search for lower electronic states (29 atoms): 52 s on 16 vCPUs (AMD EPYC).", "RPBE single point of a molecule in our DFT code, with a search for lower electronic states (29 atoms): 51 s on 16 vCPUs (AMD EPYC).", "HSE06-D3(BJ) single point of a molecule in our DFT code, with a search for lower electronic states, 2 runs (3 to 29 atoms): 13 to 18 s each on one H200.", "ωB97M-V single point of a molecule in our DFT code, with a search for lower electronic states, 2 runs (3 to 29 atoms): 22 to 51 s each on one H200.", "r²SCAN+rVV10 single point of the bulk crystal in our DFT code, with a search for lower electronic states (3 atoms): 4 s on 16 vCPUs (AMD EPYC).", "rev-vdW-DF2 single point of the bulk crystal in our DFT code, with a search for lower electronic states (3 atoms): 5 s on 16 vCPUs (AMD EPYC).", "RPBE single point of the bulk crystal in our DFT code, with a search for lower electronic states (3 atoms): 4 s on 16 vCPUs (AMD EPYC).", "HSE06-D3(BJ) single point of the bulk crystal in our DFT code, with a search for lower electronic states (3 atoms): 46 s on 16 vCPUs (AMD EPYC).", "ωB97M-V single point of the bulk crystal in our DFT code, with a search for lower electronic states (3 atoms): 14 s on one H200."]}